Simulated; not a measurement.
{"formula": "Zr2Ga3", "space_group": "Fdd2", "property": "dilute substitutional solute", "of": {"solute": "Sn"}, "method": {"name": "r²SCAN supercell, relaxed in a fixed cell and corrected for its strain", "program": "dft", "known_error": "In pure non-magnetic metals, plain r²SCAN missed 22 measured heats of solution by 0.13 eV on average and up to 0.5, 32 changes of volume by 0.6 Å³ and up to 3.8, with transition metals' the worst, and 18 bindings with a vacancy by 0.07 eV and up to 0.2, and all three heats at saturation were 0.3 to 0.7 eV too high; no compound was checked."}, "notes": ["One atom of Sn took the place of one of Ga or Zr in a supercell of 60 atoms that repeats every 9.5 Å, and the atoms were relaxed in the fixed cell. Each of three unlike sites was calculated.", "An element's sites are numbered in the order in which the structure lists them."], "structure": {"cell": {"a": 9.459, "b": 13.804, "c": 5.497}, "sites": [["Zr", "16b", 0.0714, 0.198, 0], ["Ga", "8a", 0, 0, 0.1412], ["Ga", "16b", 0.0703, 0.1169, 0.5093]], "relaxed_in": "r²SCAN", "starting_structure": "a calculated one from the Materials Project"}, "values": {"replaces": "Ga", "site": ["Ga", "16b", 0.0703, 0.1169, 0.5093], "heat_of_solution_from_its_element_eV": 0.01, "chemical_potential_of_the_replaced_atom_for_that_heat_from_its_element_eV": -0.53, "heat_of_solution_at_saturation_eV": 0.41, "change_of_volume_Å3_per_solute_atom": 7.7}, "ground_state": {"method": "r²SCAN", "program": "dft", "energy_above_hull_meV_per_atom": 0, "magnetic_order": "none"}, "notes_on_the_results": {"notes": ["Its heat of solution on Ga2 is 0.01 eV, counted from grey Sn (space group Fd-3m). That is for the growth of the host that favours the solute most, with a chemical potential, counted from the element at 0 K, of −0.53 eV for Ga, in equilibrium with solid ZrGa from the Materials Project. The heat would be 0.08 eV on Ga1 and 1.99 eV on Zr, in the growth that favours each. So those differences needn't be site preferences. The Sn prefers the site of Ga2 to that of Zr by 2.07 eV where the host is grown poorest in Ga, and the site of Ga2 to that of Zr by 1.92 eV where it is poorest in Zr. At saturation the heat on Ga2 is 0.41 eV, with chemical potentials, counted from the elements at 0 K, of −0.34 eV for Sn and −0.47 eV for Ga, in equilibrium with solid Zr₃Ga₅ from the Materials Project and solid Zr₅GaSn₃ from the Materials Project. The higher the heat at saturation, the less dissolves. r²SCAN puts grey tin about 0.1 eV too low beside the metal, which raises a heat that is counted from it.", "With the Sn on Ga2, relaxing moves the nearest atoms: 4 Ga by 0.09 Å outwards on average; 6 Zr by 0.05 Å outwards on average. The Sn ends 0.04 Å off the site, and as nearest neighbours has 4 Ga at 2.72 to 2.81 Å and 6 Zr at 2.90 to 3.05 Å. By the cell's stress and the host's bulk modulus, each atom of Sn would swell the crystal by 7.7 Å³, or 43% of a mean atom's volume. For the fixed cell's strain, 0.01 eV has been taken off its energy there. This state has no moments, and no run started with one on the solute.", "On Ga1 the Sn would change the volume by +7.0 Å³, and has 4 Ga at 2.69 to 2.74 Å and 6 Zr at 2.93 to 3.17 Å. On Zr it would change the volume by +4.3 Å³, and has 9 Ga at 2.90 to 3.34 Å and 4 Zr at 3.27 to 3.40 Å.", "No site between the atoms was calculated. Each cell was relaxed again after the Sn had been pushed 0.3 Å off its place, so that no symmetry could hold it. That gained no more than 0.02 eV. A lower form may still have been missed. Zero-point motion and the entropy of vibrations are left out."]}, "run_times": {"this_property": ["Choice of a supercell: 3 s on 16 vCPUs (AMD EPYC).", "r²SCAN single point, 9 runs: from 13 s (10 atoms, 864 k-points) to 4.7 min (60 atoms, 144 k-points) on 16 vCPUs, summing to 21 min.", "r²SCAN relaxation in a fixed cell, 9 runs (60 atoms, 3×3×3 k-mesh): from 68 s (4 steps) to 2.2 min (5 steps) on 16 vCPUs (AMD EPYC), summing to 15 min.", "Together these used 9.6 vCPU-hours.", "Its runs, timed or not, include those on the perfect crystal, but not any shared ones behind its elements' energies and its competing phases."]}}